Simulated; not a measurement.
{"step": "Ti(NH3)CpCl2* → Ti(NH2)CpCl2* + H*", "abbreviations": {"Cp": "cyclopentadienyl, C5H5"}, "face": "TiN(100)", "about": "Part of a network of reactions for the thermal atomic layer deposition of TiN on itself. The slab was cut from the crystal at rev-vdW-DF2's lattice (a = 4.230 Å), and is 6.4 Å thick, with its lowest 50% of atoms held and N and Ti outermost. In rev-vdW-DF2 it had the lowest surface energy of 6 endings with the film's own formula, of 6 low-index faces that aren't polar, each in its smallest cell. In rev-vdW-DF2's tests of this slab with Cl, CO and an adatom, a finer k-mesh than the energies' moved an energy of adsorption by up to 0.03 eV (1.4%), a wider cell (where the site was the same) by 0.010 eV (0.5%), and more held layers by 0.12 eV (6.2%), where the percentages are of those energies' mean size. Its low work function can bring the program's warning of density in the vacuum, but 7.5 Å more vacuum moved the energies of NH₃, NH₂ and Br by under 0.001 eV (0.1% of their binding). Vibrations are taken on a rigid slab, so by the reduced mass the stretch of a bond to one of its N, other than H's, can be a quarter or more too low.", "method": "Plane-wave PAW DFT in our DFT code. rev-vdW-DF2 made the structures and vibrations, from starts that learned potentials proposed, and r²SCAN+rVV10, optB88-vdW and RPBE are single points on those structures. optB88-vdW is close kin to rev-vdW-DF2, so their agreement shows little, and RPBE has no dispersion, so it binds large fragments too weakly. A star marks what is adsorbed. Each fragment is alone in its cell on a clean face, where a film that grows is crowded and rough. Energies are electronic, with no zero-point energy unless they say so. The slab is Ti48N48, with its lowest 48 atoms held, in a cell of 1.07 nm² by 25 Å, with a dipole correction. Its k-mesh is 2×2 shifted for structures and 3×3 for energies, which are extrapolated from a Gaussian smearing of 0.2 eV. Each energy had a search for lower electronic states. rev-vdW-DF2's also tested for a magnet, and the other methods have spin only where it found one. Wavenumbers are with the slab held still, so by the reduced mass the stretch of a bond to one of its atoms is too low, by up to about half where that atom is much the lighter. Reactants and products are each at their lowest found, and apart, from runs that aren't among those timed here. Atoms count as bonded within 1.22 times the sum of their covalent radii plus 0.1 Å, and hollows of different stacking aren't told apart.", "search": "The learned potential PET-MAD began 18 scans and 40 guesses with the bonds half made, and refined the lowest, which it also tried at 24 other places. Another learned potential climbed from 32 copies of the lowest tops. DFT tried 4 of the lowest paths, and a lower one may exist. Moves between sites and conformers are taken to be faster than the step. One calculator jumped between all these structures, which is the likely cause of any warning on its trajectory's energy.", "known_errors": ["Against 15 barriers of small molecules on Ru, Rh, Ir and NiAl, derived from measurements (three are those of functionals that match molecular beams, one of them RPBE), the mean absolute error was 0.41 eV (46% of the mean size) in rev-vdW-DF2, 0.50 (55%) in r²SCAN+rVV10, 0.35 (39%) in optB88-vdW and 0.16 (18%) in RPBE. On average rev-vdW-DF2 put the 7 from the gas 0.56 eV (77%) too low, the 5 splittings on the surface 0.29 eV (31%) too low and the 3 recombinations 0.28 eV (22%) too high. In rev-vdW-DF2, 29 differences between them of over 0.2 eV (0.87 on average) were 58% off, and 86% had the right sign. So rev-vdW-DF2 missed our pass mark (0.2 eV and 25%, with differences under 50% off and 85% right in sign). RPBE met it. Trends between faces are barely tested. No measured case had a halogen, a precursor or a large ligand, or was on Mo or a silicide.", "In all 26 whole reactions that were checked against tabulated enthalpies (of metal halides, carbonyls and RuO₄), all four methods put the way from the gaseous precursor to the film too far uphill, by a mean 1.6 to 1.9 eV a molecule (47% to 57% of the mean size). Their spread doesn't show this error, and how it's shared among the steps is unknown.", "A random 162 steps were searched again on PET-MAD alone, about three times as hard and from another seed. In rev-vdW-DF2 its top was over 0.1 eV lower (about 14% of a typical barrier) in 24, and that much higher in 11. Only 10 of the lower ones were converged saddles that lead to the products, and those were at most 0.5 eV lower.", "As a test of the program alone, VASP made r²SCAN+rVV10 single points on the same structures for 1099 steps of smaller fragments without spin. Its barriers differed from our DFT code's by a mean 0.004 eV (0.6% of their mean size), and by at most 0.03."], "outcome": "The top is a saddle that was converged on DFT's forces, with a negative curvature along its mode. DFT relaxations from its two sides gave the structures before and after it. Those could stop at 0.05 eV/Å, so either may be a shelf and no true minimum.", "top_above_the_reactants_eV": {"rev-vdW-DF2": 0.83, "r²SCAN+rVV10": 0.84, "optB88-vdW": 0.89, "RPBE": 1.04, "range": "0.21 eV, 23% of their mean size (0.06 eV without RPBE)"}, "reaction_energy_eV": {"rev-vdW-DF2": -0.54, "r²SCAN+rVV10": -0.8, "optB88-vdW": -0.65, "RPBE": -0.46, "range": "0.34 eV, 56% of their mean size (0.26 eV without RPBE)", "signs": "agree"}, "rates": {"about": "By transition-state theory, at kT/h over the highest in free energy of the top and the two sides, with no tunnelling, diffusion or count of equivalent paths. Where two fragments meet, a constant is per site, and is to be multiplied by both coverages. The adsorbate's atoms vibrate harmonically on a rigid slab, with imaginary modes and those under 50 cm⁻¹ raised to that, which understates the entropy of what is loosely bound.", "°C": [200, 300, 400], "forward": {"rev-vdW-DF2_zero_point_change_to_the_top_eV": -0.14, "rev-vdW-DF2_prefactor_over_the_top_at_300_°C_per_s": "5.7e+11", "log10_rate_constant_per_s": {"rev-vdW-DF2": [4.4, 5.7, 6.6], "r²SCAN+rVV10": [4.3, 5.6, 6.5], "optB88-vdW": [3.8, 5.2, 6.2], "RPBE": [2.2, 3.9, 5.0], "range": [2.2, 1.8, 1.6], "range_without_RPBE": [0.6, 0.5, 0.4]}}, "backward": {"rev-vdW-DF2_zero_point_change_to_the_top_eV": 0.0, "rev-vdW-DF2_prefactor_over_the_top_at_300_°C_per_s": "7.8e+12", "log10_rate_constant_per_s": {"rev-vdW-DF2": [-1.8, 0.8, 2.6], "r²SCAN+rVV10": [-4.7, -1.6, 0.6], "optB88-vdW": [-3.6, -0.7, 1.4], "RPBE": [-3.1, -0.3, 1.7], "range": [2.9, 2.4, 2.0], "range_without_RPBE": [2.9, 2.4, 2.0]}}}, "in_rev-vdW-DF2": {"apart": {"Ti(NH3)CpCl2*": "Ti to 1 N and 4 Ti; Cl to 1 Ti (×2)", "Ti(NH2)CpCl2*": "Ti to 1 N and 4 Ti; Cl to 1 Ti (×2); N to 1 Ti", "H*": "H to 1 Ti"}, "along_the_path": {"before": {"eV_against_the_top_on_the_structures_mesh": -0.84, "parting_N14–H17_Å": 1.03, "bonded": "Ti to 1 N and 4 Ti; Cl to 1 Ti (×2)"}, "top": {"eV_against_the_top_on_the_structures_mesh": 0.0, "parting_N14–H17_Å": 1.38, "bonded": "Ti to 1 N and 4 Ti; Cl to 1 Ti (×2); N to 1 Ti; H to 1 N and 1 Ti"}, "after": {"eV_against_the_top_on_the_structures_mesh": -0.87, "parting_N14–H17_Å": 2.53, "bonded": "Ti to 1 N and 4 Ti; Cl to 1 Ti (×2); N to 1 Ti; H to 1 N"}}, "at_the_top": {"bonds_to_the_slab_Å": {"Ti1–N(s)": [2.11], "Ti1–Ti(s)": [3.03, 3.1, 3.17, 3.29], "Cl12–Ti(s)": [2.53], "Cl13–Ti(s)": [2.48], "N14–Ti(s)": [2.42], "H17–N(s)": [1.35], "H17–Ti(s)": [2.0]}, "own_bonds_Å": {"Ti1–C2": 2.46, "Ti1–C4": 2.46, "C2–C4": 1.41, "Ti1–C6": 2.45, "C4–C6": 1.42, "Ti1–C8": 2.43, "C6–C8": 1.42, "Ti1–C10": 2.43, "C2–C10": 1.42, "C8–C10": 1.42, "Ti1–Cl12": 2.51, "Ti1–Cl13": 2.55, "Ti1–N14": 2.22}, "bader_charge_e": -0.32, "bader_charges_e": {"Ti1": 1.63, "C2": -0.12, "C4": -0.13, "C6": -0.12, "C8": -0.25, "C10": -0.12, "Cl12": -0.69, "Cl13": -0.68, "N14": -1.22}, "work_function_eV": {"clean": 3.17, "with_it": 3.4}, "d_band_centre_of_the_bonded_atoms_when_clean_eV": 0.79, "largest_move_of_a_slab_atom_Å": 0.17, "wavenumbers_cm-1": "1434i 63 81 85 100 108 157 178 186 193 213 236 245 256 286 296 300 345 408 497 588 590 698 736 790 804 818 828 837 890 908 1001 1017 1052 1058 1132 1168 1245 1359 1372 1417 1436 1483 1612 3048 3133 3147 3160 3163 3324 3416", "structure_Å": "Ti1 0.00 0.00 2.22; C2 -1.08 0.62 4.34; H3 -0.57 1.34 4.97; C4 -0.91 -0.78 4.37; H5 -0.26 -1.34 5.04; C6 -1.72 -1.34 3.34; H7 -1.80 -2.40 3.10; C8 -2.37 -0.28 2.67; H9 -3.19 -0.40 1.95; C10 -1.98 0.93 3.28; H11 -2.29 1.93 2.98; Cl12 0.36 2.47 2.42; Cl13 0.79 -2.42 2.40; N14 2.22 0.01 2.24; H15 2.73 0.89 2.38; H16 2.54 -0.62 2.98; H17 2.58 -0.86 1.23; Ti(s) -1.97 -0.32 -0.06; Ti(s) 0.53 -2.06 -0.03; Ti(s) -0.25 2.24 -0.02; Ti(s) 2.26 0.59 -0.11; N(s) 0.15 0.09 0.12; N(s) 2.68 -1.55 0.07"}}, "run_times": ["a search for a fragment's poses with the learned potential PET-MAD (113 atoms): 664 s on 16 vCPUs (AMD EPYC).", "a search for a step's saddles with the learned potential PET-MAD (113 atoms): 2,191 s on 16 vCPUs (AMD EPYC).", "rev-vdW-DF2 search for a saddle and its ends in our DFT code, with the learned potential PET-MAD choosing the steps, 2 runs (113 atoms): 518 to 2,996 s each on 16 vCPUs (AMD EPYC, Intel Xeon).", "rev-vdW-DF2 relaxation of a slab in our DFT code (96 atoms): 72 s on 16 vCPUs (Intel Xeon).", "rev-vdW-DF2 single point on a slab in our DFT code, with a search for lower electronic states, 2 runs (96 atoms): 53 to 339 s each on 16 vCPUs (AMD EPYC, Intel Xeon).", "r²SCAN+rVV10 single point on a slab in our DFT code, with a search for lower electronic states, 2 runs (96 to 113 atoms): 141 to 425 s each on 16 vCPUs (AMD EPYC, Intel Xeon).", "optB88-vdW single point on a slab in our DFT code, with a search for lower electronic states, 2 runs (96 to 113 atoms): 53 to 243 s each on 16 vCPUs (AMD EPYC, Intel Xeon).", "RPBE single point on a slab in our DFT code, with a search for lower electronic states, 2 runs (96 to 113 atoms): 125 to 129 s each on 16 vCPUs (Intel Xeon).", "searches for saddles and their ends with a learned potential, and not DFT (113 atoms): 24 s on one shared H100.", "rev-vdW-DF2 single point on a slab in our DFT code, with a search for lower electronic states (113 atoms): 267 s on 32 vCPUs (AMD EPYC).", "rev-vdW-DF2 force constants of an adsorbate by finite differences in our DFT code, 3 runs (113 atoms): 1,339 to 2,700 s each on 16 vCPUs (Intel Xeon)."]}